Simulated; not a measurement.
{"formula": "CaMnSb2", "space_group": "P4/nmm", "property": "Raman spectrum", "method": {"name": "harmonic modes at Γ, from force constants by displacements in r²SCAN+rVV10", "program": "The DFT code, with our own scripts for the modes and their symmetries", "known_error": "In our tests on 8 metals, half of 23 measured Raman lines were met within 2.1%, but three were 13 to 15% off; none of those crystals had an imaginary mode at Γ."}, "notes": ["Only a few kinds of bond are examined in naming a mode's motion, so it may also stretch others.", "The lines' areas aren't calculated.", "Scattering by magnons is left out.", "A negative frequency is an imaginary one.", "The k-points can move a metal's low modes far: in our tests a denser mesh raised one by half in one metal, and made a large imaginary one real in another.", "The values leave out spin–orbit coupling.", "The remaining notes are on the crystal's structure and ground state.", "r²SCAN+rVV10 can give a metal moments that are too large, or that the real one lacks, and can choose the wrong order."], "caution": "Some of these results are doubtful; see the notes after them.", "values": {"lines_allowed_by_symmetry": 8, "strongest_line_cm-1": null, "strongest_line_percent_of_area": null, "strongest_line_efficiency_1e-9_per_cm_per_sr": null, "total_efficiency_1e-9_per_cm_per_sr": null, "lines": [{"frequency_cm-1": -125, "symmetry": "Eg", "kinetic_energy_and_motion": "Sb 99%"}, {"frequency_cm-1": 72, "symmetry": "B1g", "kinetic_energy_and_motion": "Sb 100%"}, {"frequency_cm-1": 77, "symmetry": "Eg", "kinetic_energy_and_motion": "Sb 70%, Mn 16%"}, {"frequency_cm-1": 124, "symmetry": "A1g", "kinetic_energy_and_motion": "Sb 99%"}, {"frequency_cm-1": 140, "symmetry": "Eg", "kinetic_energy_and_motion": "Ca 80%"}, {"frequency_cm-1": 166, "symmetry": "B1g", "kinetic_energy_and_motion": "Mn 100%; stretches Mn–Sb"}, {"frequency_cm-1": 191, "symmetry": "A1g", "kinetic_energy_and_motion": "Ca 99%"}, {"frequency_cm-1": 192, "symmetry": "Eg", "kinetic_energy_and_motion": "Mn 71%, Sb 25%; stretches Mn–Sb"}], "optical_modes_by_where_symmetry_allows_them": {"Raman": "2A1g + 2B1g + 4Eg", "infrared": "3A2u + 3Eu"}}, "structure": {"origin_choice": 2, "cell": {"a": 4.317, "c": 10.989}, "sites": [["Ca", "2c", 0.25, 0.25, 0.2741], ["Mn", "2a", 0.75, 0.25, 0], ["Sb", "2b", 0.75, 0.25, 0.5], ["Sb", "2c", 0.25, 0.25, 0.8457]], "relaxed_in": "r²SCAN+rVV10", "starting_structure": "a calculated one from the Materials Project"}, "ground_state": {"method": "r²SCAN+rVV10", "program": "dft", "energy_above_hull_meV_per_atom": 0, "magnetic_order": "antiferromagnetic"}, "notes_on_the_results": {"notes": ["In frozen waves, with the same functional and other k-points, the mode nearest to the one at 125i cm⁻¹ lies at 73i, so that frequency is doubtful.", "In r²SCAN+rVV10 the crystal has no gap, so any laser would be in resonance.", "An imaginary frequency means that in r²SCAN+rVV10 the crystal would distort along that vibration. Moving the atoms along the vibration at 125i cm⁻¹ would lower the space group to C2/m or P2_1/m, or further, depending on how its components are combined.", "Its harmonic spectrum, by frozen waves, has a mode of 73i cm⁻¹ at Z, so the crystal may distort at 0 K, and all of this is for the undistorted structure. r²SCAN can invent an imaginary mode in a magnetic metal: in our test it gave a stable ferromagnet (hcp Co) a large one, in two programs."]}, "run_times": {"this_property": ["r²SCAN+rVV10 finite-difference Γ-point phonons with their ground state (8 atoms, 432 k-points, spin-polarised): 9.8 min on 16 vCPUs (AMD EPYC)."]}}